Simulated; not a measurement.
{"formula": "Zr3RhPd2", "space_group": "Cmmm", "property": "optical response and colour of a metal", "method": {"name": "r²SCAN", "program": "dft", "known_error": "In our tests on 21 metals, its reflectance near 633 nm missed the measured one by 4 percentage points in the median, but by 19 to 28 in copper, TiN and AuAl₂, and in an earlier test by 38 in VN."}, "notes": ["The spectrum is that of independent particles, without local fields or spin–orbit coupling. The free electrons' damping isn't calculated, but taken as 0.1 eV. The transitions between bands are smeared by 0.1 eV, and their lifetimes, which would smooth peaks and dips, are left out.", "A reflectance is a flat surface's at normal incidence, and the colour is that of its mirror reflection in daylight. They and ε are means over polarisations. The film is free-standing and has that mean ε, and the sunlight is AM1.5G. The sphere is far smaller than the wavelength, and a value for a range is a mean over photon energy. The dip is the lowest clear local minimum from 390 to 750 nm, and its place is only rough.", "The lowest plasmon is taken as the first energy at which ε₁ rises through zero with an ε₂ under 2, or under 5 if that zero is sharp. The strongest peak of energy loss can lie far higher. Over 8 eV ε₁ often grazes zero, so the plasmon can be many eV wide, and another zero could have counted. Its energy hasn't been tested against measurement."], "structure": {"cell": {"a": 4.679, "b": 14.587, "c": 3.215}, "sites": [["Zr", "2a", 0, 0, 0], ["Zr", "4i", 0, 0.343, 0], ["Rh", "2c", 0.5, 0, 0.5], ["Pd", "4j", 0, 0.1827, 0.5]], "relaxed_in": "r²SCAN", "starting_structure": "a calculated one from the Alexandria database"}, "values": {"unscreened_plasma_energy_of_free_electrons_eV": 5.02, "least_unscreened_plasma_energy_over_polarisations_eV": 3.88, "polarisation_of_plasmon_and_onset": "along c", "lowest_plasmon_eV": 11.63, "interband_onset_eV": null, "reflectance_percent": {"450 nm": 37, "550 nm": 50, "633 nm": 61, "650 nm": 62}, "permittivity_at_633_nm": {"ε1": -7.1, "ε2": 11}, "dip_in_reflectance": {"wavelength_nm": 420, "reflectance_percent": 33}, "interband_ε2": {"0.5 eV": 97, "0.75 eV": 56, "1 eV": 36, "1.25 eV": 25, "1.5 eV": 19, "2 eV": 11, "3 eV": 8.0, "5 eV": 13}, "plasmonic_quality_−ε1/ε2_at_633_nm": 0.63, "colour_CIELAB": {"L*": 76, "a*": 3, "b*": 15, "C*": 15}, "sunlight_absorbed_by_an_opaque_piece_percent": 36, "daylight_through_a_10_nm_film_percent": 39, "width_of_hyperbolic_range_eV": 0.0, "absorption_of_a_small_sphere_in_water_um2_per_um3": {"400 to 700 nm": 23, "700 to 1350 nm": 4.6}, "mean_interband_ε2_from_800_to_2500_nm": 42}, "ground_state": {"method": "r²SCAN", "program": "dft", "energy_above_hull_meV_per_atom": 82, "magnetic_order": "none"}, "notes_on_the_results": {"notes": ["The free electrons' plasma energy is 5.02 eV (5.3 along a, 3.9 along b and 5.7 along c). The plasmon is given for light polarised along c, where the crystal conducts best. That polarisation's ε₁ first rises through zero at 2.78 eV, but with an ε₂ of 9.5 that is too damped to count as a plasmon. The lowest zero that is sharp, or has little loss, is the plasmon at 11.63 eV.", "Up to 8 eV, the mean ε₂ of the transitions between bands has a local peak of 14 at 4.6 eV. For light polarised along c, the ε₂ of the transitions between bands is already over 1 at 0.3 eV, the lowest energy that is looked at, so no onset is given. A clear window, in which it stays under 1 just above the plasmon, is looked for only where the plasmon lies under 5 eV.", "At 633 nm, depending on the polarisation, it reflects 59% along a, 62% along b and 60% along c, a contrast of 3 points.", "Between 0.5 and 5 eV, a small sphere of it in water absorbs with its most prominent peak at 2.48 eV, where its cross-section for each volume is 28 μm² per μm³ and ε is −2.0 + 8.2i for the polarisation that absorbs most. By 5 eV that cross-section has risen further, to 41. The sphere's plasmon needs ε₁ near −3.5 and a small ε₂.", "From 4.48 eV to 4.78 eV, ε₁ is negative for one polarisation and positive for another, and that is the widest of several such stretches. But to count as hyperbolic it has to be larger in size than ε₂ in both, and no such range is 0.05 eV wide. Within that stretch it comes nearest at 4.63 eV, where ε is 0.58 + 15i along a, 1.7 + 14i along b and −1.7 + 14i along c."]}, "run_times": {"this_property": ["r²SCAN single point with independent-particle optics (6 atoms, 540 k-points, 270-point k-mesh for the optics, 110 bands, k·p interpolation between the k-points): 49 s on 4 vCPUs (AMD EPYC)."]}}